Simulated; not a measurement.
{"formula": "Au3P11", "space_group": "Cm", "property": "spin–orbit splittings at the band edges", "method": {"name": "r²SCAN with spin–orbit coupling", "program": "dft", "known_error": "In our tests on 11 semiconductors with no atom heavier than tellurium, r²SCAN's split-off energies were typically 5% under the measured ones (in Carrier and Wei, arXiv:cond-mat/0403409), while its gaps are usually too narrow, and its spin splittings have had only one test against measurement (Sakano et al., arXiv:1205.3005)."}, "notes": ["The bands, and so the gap, were made self-consistent with spin–orbit coupling, with no atom moved.", "Coordinates of k are in the reciprocal axes of the conventional cell."], "caution": "The crystal's structure or ground state is in some doubt; see the notes after the results.", "values": {"r²SCAN_gap_without_the_coupling_eV": 0.68, "r²SCAN_gap_with_the_coupling_eV": 0.66, "valence_top_at": "near k = (0, 0.02, 0)", "conduction_bottom_at": "near k = (0.31, 0.35, −0.37)", "valence_spin_splitting_meV": 10, "valence_spin_splitting_coefficient_α_eV_Å": 0.3, "conduction_spin_splitting_meV": 17}, "structure": {"cell": {"a": 12.907, "b": 7.536, "c": 6.506, "beta": 118.89}, "sites": [["Au", "2a", 0, 0, 0], ["Au", "2a", 0.3034, 0, 0.8752], ["Au", "2a", 0.6005, 0, 0.7998], ["P", "2a", 0.0996, 0, 0.7559], ["P", "2a", 0.5121, 0, 0.0583], ["P", "2a", 0.7823, 0, 0.7498], ["P", "4b", 0.0161, 0.2347, 0.5353], ["P", "4b", 0.0747, 0.2513, 0.2644], ["P", "4b", 0.2642, 0.2688, 0.5254], ["P", "4b", 0.3336, 0.3492, 0.292]], "relaxed_in": "r²SCAN", "starting_structure": "a calculated one from the Open Quantum Materials Database"}, "ground_state": {"method": "r²SCAN", "program": "dft", "energy_above_hull_meV_per_atom": 20, "magnetic_order": "none"}, "notes_on_the_results": {"notes": ["Without the coupling, neither edge is a threefold level that lies clear of the other bands, so no split-off energy is given.", "Spins at the valence edge: the band's two branches lie 10 meV apart. The edge lies 0.017 Å⁻¹ from Γ, where time reversal makes them meet, and 2.2 meV higher than the band there. Near Γ they part by 2αk, with a linear coefficient α of 0.30 eV Å roughly across [1 0 2] and next to nothing along it. The spins turn the opposite way to k as k goes round the point, in Dresselhaus's pattern. Their component along any one axis makes up at most 56% of their squared length, with each direction of k weighted by its splitting squared. Rashba's pattern makes up 9% of the spins' squared length, with the same weights.", "Spins at the conduction edge: the band's two branches lie 17 meV apart. The edge lies 0.178 Å⁻¹ from the zone-boundary point k = (0.5, 0.5, −0.5), where time reversal makes them meet, and 113 meV lower than the band there. That is more than the splitting, so the edge has been moved by something else, and no linear coefficient describes it. Close to that point the band's branches part by 2αk, with α of 0.12 eV Å roughly along [1 −3 0], under 0.05 roughly along [3 3 1], and next to nothing at right angles to both, which doesn't count as the edge's.", "The remaining notes are on the crystal's structure and ground state.", "The crystal's relaxation moved far from the starting structure.", "At its size, the gap in r²SCAN is typically 20 to 40% too narrow, by our tests, and can be under half the real one."]}, "run_times": {"this_property": ["r²SCAN+SOC single point with band energies (14 atoms, 60 k-points, with a search for the band edges over many further k-points): 48 s on 16 vCPUs (AMD EPYC)."]}}